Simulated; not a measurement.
{"formula": "FeRuAl2", "space_group": "P2/m", "property": "Bader charges", "method": {"name": "r²SCAN, with Bader's analysis of the density", "program": "our DFT code", "known_error": "In our tests on over 100 crystals, our DFT code's and VASP's mean charges of an element differed by 0.01 e in the median, and by about 0.3 e at most, in perchlorates, where our DFT code's match a calculation with all the electrons."}, "notes": ["Sites are numbered by element in the order of the structure's list, and are given only where an element's atoms differ by 0.05 e or more.", "A Bader charge is not an oxidation state: in a salt it's usually smaller, and in an alloy it also counts how the atoms share the space.", "Our own script averages the atoms' charges, and gives any maximum of the density on a bond between two like atoms of a non-metal or metalloid to those atoms.", "Electrons between the atoms, as in an electride, count as an atom's unless the density has a maximum there.", "The remaining notes are on the crystal's structure and ground state.", "r²SCAN puts the magnetic metals Cr, Fe and Co too low in energy beside many of their compounds, so one that has been made can seem unstable, most of all where that element is among its competing phases.", "r²SCAN can give a metal moments that are too large, or that the real one lacks, and can choose the wrong order."], "caution": "The crystal's structure or ground state is in some doubt; see the notes after the results.", "structure": {"cell": {"a": 4.127, "b": 3.02, "c": 8.382, "beta": 93.89}, "sites": [["Fe", "2m", 0.2118, 0, 0.1141], ["Ru", "2m", 0.2707, 0, 0.6336], ["Al", "2n", 0.2315, 0.5, 0.3812], ["Al", "2n", 0.2805, 0.5, 0.8701]], "relaxed_in": "r²SCAN", "starting_structure": "a calculated one from the Alexandria database"}, "values": {"mean_charges_e": {"Fe": -1.01, "Ru": -2.64, "Al": 1.82}, "charges_of_unlike_sites_e": {"Al1": 1.96, "Al2": 1.68}, "mean_basin_volumes_Å3": {"Fe": 16.5, "Ru": 23.5, "Al": 6.1}}, "ground_state": {"method": "r²SCAN", "program": "our DFT code", "energy_above_hull_meV_per_atom": 80, "magnetic_order": "antiferromagnetic"}, "notes_on_the_results": {"notes": ["The remaining notes are on the crystal's structure and ground state.", "The crystal's relaxation began in space group Pmma with 8 atoms in the primitive cell, and didn't keep that symmetry.", "Against the structure on which the magnetic orders were first compared, the lowest one's relaxation strains the crystal by up to 5.0% and shifts atoms by up to 0.17 Å."]}, "run_times": {"this_property": ["Our DFT code, r²SCAN single point with Bader charges (16 atoms, 384 k-points, spin-polarised): 69 s on 16 vCPUs (AMD EPYC)."]}}